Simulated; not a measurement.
{"material": "HfO2 with Al on 12.5% of the cation sites and Nb on 12.5% of the cation sites, stress-free", "series": ["Fluorite oxides with 4 Al on cation sites and 4 Nb on cation sites, in a cell of 32 formula units, stress-free: the host changes", "HfO2 with n Al on cation sites and n Nb on cation sites, in a cell of 32 formula units, stress-free: the number n changes", "HfO2 with 4 X on cation sites and 4 Nb on cation sites, in a cell of 32 formula units, stress-free: the element X changes"], "method": "Plane-wave PAW DFT in our DFT code, with static nuclei, in a neutral periodic cell of 32 formula units, Hf24Al4Nb4O64. Structures were searched with the learned potential PET-MAD, which also proposed the steps, and relaxed on r²SCAN+rVV10's forces at the k-point (¼, ¼, ¼). Values in r²SCAN, PBEsol and LDA are each relaxed again in that functional, on its own lattice, and HSE06's are single points on the r²SCAN+rVV10 structures. Energies, gaps and charges are taken on four k-points that include Γ, after a search for lower electronic states, which also tries spin in the main method, and in the others if the gap is narrow. A gap is between the last filled and the first empty level there, a defect's included. The smooth cutoff is centred at 570 eV, or 510 eV in HSE06. The cell's edges are free and its angles held, but for the monoclinic phase's own. The polar phase's long axis is a, its polar and spacer layers alternate along b, and its polar axis is c. Space groups are those of the pure oxides. Each phase was tested for a plateau by relaxing its atoms further, towards 0.001 eV/Å, and then its cell if they moved, and any fall of over 0.5 meV per formula unit was kept. The cations are in one fixed quasi-random arrangement. Coordinations are Hoppe's effective ones, with their weighted bond lengths. The search for the tetragonal phase leans against forms in which Hf and Zr lose their eighth bond, and of two searches for a sevenfold phase, one that keeps it whole is preferred to one that half collapses. Two cells' levels are lined up by the mean electrostatic potential at their O atoms. There is no vibrational, surface or interface energy.", "known_errors": ["The checks against measurements give mean differences, for r²SCAN+rVV10 unless another method is named. Our marks were set beforehand. A value's is in brackets, and changes between compositions or stresses have to be within 50% of their size, with 80% going the right way.", "The polar phase's lattice constants, against measured ones of HfO2 with Ce, Y or Zr and of ZrO2: 0.6% off on 16 values (mark 1%). This met our marks.", "The HSE06 gap, against a film of Hf0.5Zr0.5O2: 6% too high on 1 value (mark 10%). This met our marks.", "The tetragonal phase's energy over the monoclinic's at 0 K, against the heats of that change in hot HfO2 and ZrO2: 28% too high on 2 values (mark 30%); the change is 98% off. This missed our marks.", "Whether the dopants with which one lab found a high remanent polarisation (Y, La, Sr, Ba, Nd, Sm and Er) favour polar over monoclinic HfO2, at 6.25%, more than those with a low one (Al, Ga, In, Mg, Co and Ni): 42 of 42 pairs go the right way. This met our marks. The order within either group wasn't tested.", "Which way HfO2's phases move with more Y, Sr, Ba, Mg or Ce, against experiment: 5 of 6 go the right way. This met our marks. The wrong one is Mg's.", "Other dopants weren't checked, nor the effects of vacancies or strain.", "VASP's r²SCAN+rVV10 differs by 6% on 23 energies (of 36 meV per formula unit on average).", "In undoped crystals, on 33 energies (of 47 meV per formula unit on average), the differences from the RPA are 6% for r²SCAN+rVV10, 33% for r²SCAN, 13% for PBEsol, 35% for LDA and 50% for HSE06.", "A doped cell's stress-free phases are searched twice, the second time harder. So a lower form may remain.", "Another quasi-random arrangement of the dopants changed 84 energies between phases by 24% on average, and 28 meV per formula unit at most."], "doubts": ["Some of these results are doubtful; see the notes after them."], "energy_over_the_polar_phase_meV_per_formula_unit": {"monoclinic (P2₁/c)": {"r²SCAN+rVV10": -52.7, "PBEsol": -66.3, "LDA": -61.1, "HSE06": -67.5, "methods_agree_on_the_sign": "yes among these, but the polar phase isn't kept in r²SCAN"}, "antipolar orthorhombic (Pbca)": {"r²SCAN+rVV10": 19.6, "PBEsol": 17.4, "LDA": 9.6, "HSE06": 39.4, "methods_agree_on_the_sign": "yes among these, but the polar phase isn't kept in r²SCAN"}, "non-polar orthorhombic (Pbcn)": {"r²SCAN+rVV10": -5.2, "PBEsol": -2.6, "LDA": 43.5, "HSE06": -52.2, "methods_agree_on_the_sign": "no among these, but the polar phase isn't kept in r²SCAN"}}, "lowest_of_these": {"r²SCAN+rVV10": "monoclinic", "PBEsol": "monoclinic", "LDA": "monoclinic", "HSE06": "monoclinic"}, "r²SCAN+rVV10_over_the_polar_phase_in_two_other_quasi_random_arrangements_searched_once_meV_per_formula_unit": [{"monoclinic": -38.7, "antipolar": 20.3, "tetragonal": -11.0, "Pbcn": -9.0}, {"monoclinic": -39.3, "antipolar": 36.7, "tetragonal": -4.7, "Pbcn": -5.0}], "changes": {"from": "HfO2, stress-free", "the monoclinic (P2₁/c) phase's energy over the polar phase's, in meV per formula unit": {"r²SCAN+rVV10": -8.5, "PBEsol": -5.5, "LDA": -11.5, "HSE06": 1.8, "methods_agree_on_the_sign": "too close to tell among these, but the polar phase isn't kept in r²SCAN"}, "the antipolar orthorhombic (Pbca) phase's energy over the polar phase's, in meV per formula unit": {"r²SCAN+rVV10": 39.4, "PBEsol": 34.1, "LDA": 28.2, "HSE06": 52.8, "methods_agree_on_the_sign": "yes among these, but the polar phase isn't kept in r²SCAN"}, "the non-polar orthorhombic (Pbcn) phase's energy over the polar phase's, in meV per formula unit": {"r²SCAN+rVV10": -71.1, "PBEsol": -65.2, "LDA": -79.5, "HSE06": -48.1, "methods_agree_on_the_sign": "yes among these, but the polar phase isn't kept in r²SCAN"}, "the polar phase's gap, in eV": {"r²SCAN+rVV10": -1.5, "PBEsol": -1.3, "LDA": -1.4, "HSE06": -1.54, "methods_agree_on_the_sign": "yes among these, but the polar phase isn't kept in r²SCAN"}, "the polar phase's last filled and first empty levels, in eV": {"HSE06": [0.24, -1.31]}}, "phases": {"polar orthorhombic (Pca2₁)": {"search": "PET-MAD relaxed 27 starts, of which 0 kept this phase, and r²SCAN+rVV10 refined 2.", "r²SCAN+rVV10": {"a_b_c_A": [5.28, 4.939, 5.01], "volume_per_cation_site_A3": 32.66, "by_element": {"Al": {"coordination": 5.4, "bond_A": 1.929, "bader_charge_e": 2.6}, "Hf": {"coordination": 6.4, "bond_A": 2.11, "bader_charge_e": 2.73}, "Nb": {"coordination": 5.9, "bond_A": 2.011, "bader_charge_e": 2.88}, "O": {"coordination": 3.1, "bond_A": 2.071, "bader_charge_e": -1.36}}, "mean_anion_shifts_from_fluorite_A": {"tetragonal_along_a": 0.414, "polar_along_c": 0.21, "antipolar_along_c": 0.279}, "rms_shift_from_the_pure_phase_A": 0.19}, "PBEsol": {"a_b_c_A": [5.27, 4.942, 5.007]}, "LDA": {"a_b_c_A": [5.184, 4.903, 4.953]}, "gap_eV": {"r²SCAN+rVV10": 3.48, "PBEsol": 3.08, "LDA": 2.97, "HSE06": 4.6}}, "monoclinic (P2₁/c)": {"search": "PET-MAD relaxed 51 starts, of which 51 kept this phase, and r²SCAN+rVV10 refined 2.", "r²SCAN+rVV10": {"a_b_c_A": [5.276, 5.036, 5.065], "angles_deg": [90.0, 90.0, 98.4], "volume_per_cation_site_A3": 33.29, "by_element": {"Al": {"coordination": 5.2, "bond_A": 1.926, "bader_charge_e": 2.6}, "Hf": {"coordination": 6.5, "bond_A": 2.113, "bader_charge_e": 2.72}, "Nb": {"coordination": 6.3, "bond_A": 2.025, "bader_charge_e": 2.88}, "O": {"coordination": 3.2, "bond_A": 2.08, "bader_charge_e": -1.36}}}, "r²SCAN": {"a_b_c_A": [5.298, 5.052, 5.071], "angles_deg": [90.0, 90.0, 98.4]}, "PBEsol": {"a_b_c_A": [5.266, 5.035, 5.074], "angles_deg": [90.0, 90.0, 98.7]}, "LDA": {"a_b_c_A": [5.21, 4.99, 5.041], "angles_deg": [90.0, 90.0, 98.7]}, "gap_eV": {"r²SCAN+rVV10": 3.27, "r²SCAN": 3.32, "PBEsol": 2.86, "LDA": 2.84, "HSE06": 4.36}, "last_filled_and_first_empty_levels'_shifts_from_the_polar_phase_eV": {"HSE06": [0.05, -0.19]}}, "antipolar orthorhombic (Pbca)": {"search": "PET-MAD relaxed 51 starts, of which 51 kept this phase, and r²SCAN+rVV10 refined 6.", "r²SCAN+rVV10": {"a_b_c_A": [5.158, 4.93, 5.005], "volume_per_cation_site_A3": 31.82, "by_element": {"Al": {"coordination": 5.2, "bond_A": 1.946, "bader_charge_e": 2.6}, "Hf": {"coordination": 6.8, "bond_A": 2.125, "bader_charge_e": 2.73}, "Nb": {"coordination": 6.6, "bond_A": 2.043, "bader_charge_e": 2.88}, "O": {"coordination": 3.3, "bond_A": 2.09, "bader_charge_e": -1.36}}}, "r²SCAN": {"a_b_c_A": [5.169, 4.945, 5.022]}, "PBEsol": {"a_b_c_A": [5.16, 4.928, 5.002]}, "LDA": {"a_b_c_A": [5.118, 4.887, 4.956]}, "gap_eV": {"r²SCAN+rVV10": 3.28, "r²SCAN": 3.26, "PBEsol": 2.89, "LDA": 2.92, "HSE06": 4.39}, "last_filled_and_first_empty_levels'_shifts_from_the_polar_phase_eV": {"HSE06": [-0.04, -0.25]}}, "tetragonal (P4₂/nmc)": {"search": "PET-MAD relaxed 27 starts, of which 0 kept this phase, and r²SCAN+rVV10 refined 2.", "not_found": "In r²SCAN+rVV10 it relaxed to a structure nearer to the polar phase. It ended 0.33 Å rms from the pure polar phase, with 4 atoms over 0.7 Å from its sites, and 44% of the way to the Pbcn phase. That end lies at -23.8 meV per formula unit from the polar phase."}, "non-polar orthorhombic (Pbcn)": {"search": "PET-MAD relaxed 51 starts, of which 51 kept this phase, and r²SCAN+rVV10 refined 2.", "r²SCAN+rVV10": {"a_b_c_A": [5.645, 4.833, 5.116], "volume_per_cation_site_A3": 34.89, "by_element": {"Al": {"coordination": 5.5, "bond_A": 1.938, "bader_charge_e": 2.6}, "Hf": {"coordination": 5.8, "bond_A": 2.072, "bader_charge_e": 2.73}, "Nb": {"coordination": 5.5, "bond_A": 1.978, "bader_charge_e": 2.89}, "O": {"coordination": 2.8, "bond_A": 2.04, "bader_charge_e": -1.37}}}, "r²SCAN": {"a_b_c_A": [5.677, 4.836, 5.135]}, "PBEsol": {"a_b_c_A": [5.649, 4.835, 5.116]}, "LDA": {"a_b_c_A": [5.57, 4.814, 5.062]}, "gap_eV": {"r²SCAN+rVV10": 3.71, "r²SCAN": 3.72, "PBEsol": 3.28, "LDA": 3.29, "HSE06": 4.82}, "last_filled_and_first_empty_levels'_shifts_from_the_polar_phase_eV": {"HSE06": [-0.24, -0.01]}}}, "r²SCAN+rVV10_structure_of_the_polar_phase": {"cell_A": [[10.559, 0.0, 0.0], [0.0, 9.878, 0.0], [0.0, 0.0, 10.021]], "fractional_positions": {"Al": "0.0363 0.0029 0.0081; 0.4694 0.2564 0.2762; 0.5282 0.4946 0.5148; 0.8071 0.7755 0.9978", "Hf": "0.0143 0.0103 0.4934; 0.9878 0.2362 0.2424; 0.9838 0.2368 0.7496; 0.0181 0.5064 0.0036; 0.0088 0.5067 0.4963; 0.9831 0.7489 0.2409; 0.9782 0.7504 0.7488; 0.2424 0.0118 0.2481; 0.2292 0.0088 0.7515; 0.2725 0.2397 0.0022; 0.2674 0.2507 0.5017; 0.2266 0.5058 0.7488; 0.2672 0.7451 0.9930; 0.2593 0.7450 0.5008; 0.5164 0.0041 0.0081; 0.5125 0.0157 0.4895; 0.4842 0.2396 0.7474; 0.5141 0.5031 0.0033; 0.4817 0.7368 0.2529; 0.7321 0.0038 0.2454; 0.7283 0.9975 0.7565; 0.7685 0.2384 0.9932; 0.7625 0.2375 0.4937; 0.7610 0.7395 0.4927", "Nb": "0.2328 0.5107 0.2499; 0.4818 0.7344 0.7416; 0.7126 0.4949 0.2551; 0.7315 0.5119 0.7526", "O": "0.1481 0.1449 0.1258; 0.1142 0.1483 0.3730; 0.1365 0.1459 0.6242; 0.1016 0.1338 0.8785; 0.0673 0.4133 0.1812; 0.1815 0.4153 0.4215; 0.0649 0.4056 0.6703; 0.1835 0.4053 0.9273; 0.1476 0.6409 0.1271; 0.1000 0.6431 0.3715; 0.1340 0.6425 0.6229; 0.1020 0.6421 0.8740; 0.0730 0.9117 0.1697; 0.1807 0.9104 0.4205; 0.0695 0.9072 0.6661; 0.1803 0.9092 0.9276; 0.4038 0.1272 0.1323; 0.3651 0.1223 0.3738; 0.3842 0.1022 0.6244; 0.3593 0.1034 0.8775; 0.3150 0.3532 0.1881; 0.4341 0.3587 0.4348; 0.3164 0.3410 0.6816; 0.4339 0.3411 0.9257; 0.3859 0.6038 0.1211; 0.3377 0.6221 0.3590; 0.4014 0.6071 0.6080; 0.3539 0.6072 0.8654; 0.3263 0.8518 0.1615; 0.4234 0.8494 0.4217; 0.3145 0.8324 0.6840; 0.4355 0.8366 0.9150; 0.6578 0.1242 0.1086; 0.6061 0.1546 0.3620; 0.6346 0.1360 0.6206; 0.6037 0.1345 0.8719; 0.5634 0.3866 0.1845; 0.6775 0.4113 0.4289; 0.5694 0.4074 0.6742; 0.6830 0.4104 0.9187; 0.6375 0.6265 0.1353; 0.5925 0.6296 0.3864; 0.6422 0.6383 0.6285; 0.5868 0.6268 0.8597; 0.5671 0.9018 0.1809; 0.6750 0.9084 0.4245; 0.5597 0.8926 0.6717; 0.6863 0.8902 0.9264; 0.9102 0.1153 0.0976; 0.8629 0.1074 0.3606; 0.8879 0.1156 0.6109; 0.8448 0.1251 0.8509; 0.8164 0.3563 0.1753; 0.9271 0.3410 0.4224; 0.8102 0.3563 0.6734; 0.9287 0.3547 0.9178; 0.8978 0.6331 0.0959; 0.8467 0.6045 0.3552; 0.8834 0.6078 0.6183; 0.8311 0.6401 0.8609; 0.8193 0.8482 0.1658; 0.9256 0.8428 0.4189; 0.8185 0.8481 0.6620; 0.9390 0.8689 0.9204"}}, "notes_on_the_results": {"doubts": ["In r²SCAN, the polar phase relaxed to a structure nearer to the Pbcn phase. It ended 0.11 Å rms from the pure Pbcn phase, with 0 atoms over 0.7 Å from its sites, and 0% of the way to the monoclinic phase."]}, "run_times": ["one phase's search with PET-MAD, and its r²SCAN+rVV10 relaxations in our DFT code, 20 runs (96 atoms): 138 to 1,047 s each on 8 vCPUs (AMD EPYC).", "tighter r²SCAN+rVV10 relaxations of the phases in our DFT code, 14 runs (96 atoms): 58 to 354 s each on 8 vCPUs (AMD EPYC, Intel Xeon).", "r²SCAN+rVV10 single points in our DFT code, with a search for lower electronic states and Bader charges (96 atoms): 1,211 s on 16 vCPUs (AMD EPYC).", "the phases, bands and saddle relaxed again in r²SCAN, in our DFT code, with steps from PET-MAD (96 atoms): 453 s on 8 vCPUs (AMD EPYC).", "tighter r²SCAN relaxations of the phases in our DFT code (96 atoms): 301 s on 8 vCPUs (Intel Xeon).", "r²SCAN single points in our DFT code, with a search for lower electronic states (96 atoms): 223 s on 16 vCPUs (AMD EPYC).", "the phases, bands and saddle relaxed again in PBEsol, in our DFT code, with steps from PET-MAD (96 atoms): 2,446 s on 8 vCPUs (AMD EPYC).", "tighter PBEsol relaxations of the phases in our DFT code (96 atoms): 159 s on 8 vCPUs (AMD EPYC).", "PBEsol single points in our DFT code, with a search for lower electronic states (96 atoms): 128 s on 16 vCPUs (AMD EPYC).", "the phases, bands and saddle relaxed again in LDA, in our DFT code, with steps from PET-MAD (96 atoms): 2,678 s on 8 vCPUs (AMD EPYC).", "tighter LDA relaxations of the phases in our DFT code (96 atoms): 326 s on 8 vCPUs (Intel Xeon).", "LDA single points in our DFT code, with a search for lower electronic states (96 atoms): 95 s on 16 vCPUs (AMD EPYC).", "HSE06 single points in our DFT code, with a search for lower electronic states (96 atoms): 82 s on one H200.", "r²SCAN+rVV10 single points in our DFT code, with a search for lower electronic states, 2 runs (96 atoms): 195 to 231 s each on 16 vCPUs (AMD EPYC).", "HSE06 single points in our DFT code, with a search for lower electronic states, 3 runs (96 atoms): 16 to 83 s each on one H100."]}